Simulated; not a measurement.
{"property": "energy of a planar fault", "host": "ZnTe", "host_structure": "zinc-blende", "fault": "coherent twin boundary on (1 1 1)", "condition": "10×10²⁰ free electrons per cm³", "series": ["The coherent twin boundary on (1 1 1) in zinc-blende ZnTe, by free carriers"], "definition": "The energy is the excess over the perfect crystal, for each unit of the fault's area. The twin is a rotated one, which keeps the crystal's polarity. The carriers have a uniform background of opposite charge in place of dopants, in the neutral crystal's lattice. The smearing weakens their binding, and a deep level can draw only on the carriers of this short cell.", "method": "r²SCAN, with plane waves and PAW, in a periodic cell of 40 atoms with no vacuum, and two boundaries in its 71 Å. The stacking defines the structure, so none was searched for. The atoms and the cell relaxed along the normal, keeping the threefold symmetry. The plane waves faded out smoothly about a cutoff of 360 eV, with Gaussian smearing of 0.1 eV, and energies are taken to zero width. It was relaxed on 12×12×1 k-points, and its energy is on 23×23×2. The DFT code's search for lower electronic states ran on each final structure, and included magnetic ones. HSE06, PBEsol and LDA repeated it as single points on r²SCAN's structures, at 300, 300 and 300 eV. The structures were scaled by 0.992 for PBEsol and 0.981 for LDA, which brings the pure host to that functional's own volume. HSE06 took the coarser mesh, and its energies add r²SCAN's change from that to the finer one. There is no spin–orbit coupling, and no vibration or temperature. Neighbours are listed out to 3.23 Å, or to 1.22 times the nearest one's distance if that is more.", "known_errors": "Against measured intrinsic, I2 and single Shockley faults in 20 semiconductors, the median error was 10% (6 mJ/m²) in r²SCAN, 11% in HSE06, 18% in PBEsol and 29% in LDA. r²SCAN missed by a factor of 1.7 to 4.6 in ZnO, where it was low, and in GaN, InN, BeO, ZnS and ZnSe, where it was high. Other stackings' energies weren't checked. Cells half as long again moved 14 faults' energies by 1.2 mJ/m² (0.5%) on average, and at most by 9 (2.5%). The effect of strain or of carriers hasn't been checked against measurements.", "fault_energy_mJ_per_m2": {"r2SCAN": 9.3, "HSE06": 9.0, "PBEsol": 9.9, "LDA": 6.0}, "agreement": "The methods agree on the sign. They span 3.9, or 46% of their mean size.", "at_the_fault_r2SCAN": {"energy_for_each_cell_of_the_plane_meV": 9.4, "area_of_that_cell_ang2": 16.19, "on_the_coarser_mesh_mJ_per_m2": 7.4, "expansion_along_the_normal_ang": -0.019, "layers_by_cubic_or_hexagonal_stacking": "ccccchccccccccchcccc", "nearest_inequivalent_atoms": [{"element": "Zn", "height_ang": -4.85, "stacking": "cubic", "neighbours_ang": "1 Te at 2.641, 3 Te at 2.647", "bader_charge_e": 0.57}, {"element": "Te", "height_ang": -2.21, "stacking": "cubic", "neighbours_ang": "1 Zn at 2.641, 3 Zn at 2.647", "bader_charge_e": -0.63}, {"element": "Zn", "height_ang": -1.33, "stacking": "hexagonal", "neighbours_ang": "4 Te at 2.648", "bader_charge_e": 0.57}, {"element": "Te", "height_ang": 1.33, "stacking": "hexagonal", "neighbours_ang": "3 Zn at 2.646, 1 Zn at 2.651", "bader_charge_e": -0.63}, {"element": "Zn", "height_ang": 2.2, "stacking": "cubic", "neighbours_ang": "4 Te at 2.646", "bader_charge_e": 0.57}, {"element": "Te", "height_ang": 4.85, "stacking": "cubic", "neighbours_ang": "4 Zn at 2.647", "bader_charge_e": -0.63}]}, "perfect_crystal_r2SCAN": {"space_group": "F-43m (216)", "unstrained_cell_to_which_the_indices_refer": {"a_ang": 6.114, "b_ang": 6.114, "c_ang": 6.114, "alpha": 90.0, "beta": 90.0, "gamma": 90.0}, "bulk_modulus_at_fixed_shape_and_sites_GPa": 50, "unstrained_gap_eV": 1.8, "atoms": [{"element": "Te", "neighbours_ang": "4 Zn at 2.648", "bader_charge_e": -0.62}, {"element": "Zn", "neighbours_ang": "4 Te at 2.648", "bader_charge_e": 0.57}]}, "structure_r2SCAN": {"space_group": "P6_3mc (186)", "cell_ang": [[4.323, 0.0, 0.0], [2.162, 3.744, 0.0], [0.0, 0.0, 70.563]], "atoms_ang": ["Zn 0.000 0.000 0.018", "Te 0.000 0.000 2.666", "Zn 4.323 2.496 3.549", "Te 4.323 2.496 6.196", "Zn 2.162 1.248 7.079", "Te 2.162 1.248 9.725", "Zn 0.000 0.000 10.608", "Te 0.000 0.000 13.254", "Zn 4.323 2.496 14.136", "Te 4.323 2.496 16.777", "Zn 2.162 1.248 17.658", "Te 2.162 1.248 20.308", "Zn 4.323 2.496 21.186", "Te 4.323 2.496 23.833", "Zn 0.000 0.000 24.713", "Te 0.000 0.000 27.359", "Zn 2.162 1.248 28.240", "Te 2.162 1.248 30.887", "Zn 4.323 2.496 31.770", "Te 4.323 2.496 34.417", "Zn 0.000 0.000 35.300", "Te 0.000 0.000 37.947", "Zn 2.162 1.248 38.830", "Te 2.162 1.248 41.477", "Zn 4.323 2.496 42.360", "Te 4.323 2.496 45.007", "Zn 0.000 0.000 45.890", "Te 0.000 0.000 48.535", "Zn 2.162 1.248 49.418", "Te 2.162 1.248 52.058", "Zn 4.323 2.496 52.939", "Te 4.323 2.496 55.590", "Zn 2.162 1.248 56.468", "Te 2.162 1.248 59.114", "Zn 0.000 0.000 59.994", "Te 0.000 0.000 62.640", "Zn 4.323 2.496 63.521", "Te 4.323 2.496 66.169", "Zn 2.162 1.248 67.051", "Te 2.162 1.248 69.698"]}, "notes_on_the_results": {"doubts": ["In HSE06 the DFT code warned of excitonic_instability. That is a numerical caution on a cell with little or no gap, and not a finding."]}, "run_times": ["r²SCAN relaxation of the perfect crystal, in the DFT code (2 atoms): 9 s on 8 vCPUs (AMD EPYC).", "r²SCAN relaxation of a fault, with single points of it and of the perfect crystal, in the DFT code (40 atoms): 2,571 s on 16 vCPUs (Intel Xeon).", "HSE06 single points on r²SCAN's structures, in the DFT code (40 atoms): 3,486 s on 32 vCPUs (Intel Xeon).", "PBEsol search for the perfect crystal's volume, in the DFT code (2 atoms): 5 s on 8 vCPUs (AMD EPYC).", "PBEsol single points on r²SCAN's structures, in the DFT code (40 atoms): 660 s on 16 vCPUs (AMD EPYC 9755).", "LDA search for the perfect crystal's volume, in the DFT code (2 atoms): 3 s on 8 vCPUs (AMD EPYC).", "LDA single points on r²SCAN's structures, in the DFT code (40 atoms): 703 s on 16 vCPUs (Intel Xeon)."]}